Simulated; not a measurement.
{"formula": "VNi5Ir6", "space_group": "Immm", "property": "Bader charges", "method": {"name": "r²SCAN, with Bader's analysis of the density", "program": "our DFT code", "known_error": "In our tests on over 100 crystals, our DFT code's and VASP's mean charges of an element differed by 0.01 e in the median, and by about 0.3 e at most, in perchlorates, where our DFT code's match a calculation with all the electrons."}, "notes": ["Sites are numbered by element in the order of the structure's list, and are given only where an element's atoms differ by 0.05 e or more.", "A Bader charge is not an oxidation state: in a salt it's usually smaller, and in an alloy it also counts how the atoms share the space.", "Our own script averages the atoms' charges, and gives any maximum of the density on a bond between two like atoms of a non-metal or metalloid to those atoms.", "Electrons between the atoms, as in an electride, count as an atom's unless the density has a maximum there.", "The values leave out spin–orbit coupling."], "caution": "The crystal's structure or ground state is in some doubt; see the notes after the results.", "values": {"mean_charges_e": {"V": 1.36, "Ni": 0.26, "Ir": -0.44}, "charges_of_unlike_sites_e": {"Ni1": 0.33, "Ni2": 0.28, "Ni3": 0.2, "Ir1": -0.48, "Ir2": -0.42}, "mean_basin_volumes_Å3": {"V": 8.2, "Ni": 9.7, "Ir": 15.8}}, "structure": {"cell": {"a": 3.778, "b": 7.08, "c": 11.322}, "sites": [["V", "2a", 0, 0, 0], ["Ni", "2d", 0.5, 0, 0.5], ["Ni", "4i", 0, 0, 0.3345], ["Ni", "4j", 0.5, 0, 0.1615], ["Ir", "4h", 0, 0.2487, 0.5], ["Ir", "8l", 0, 0.2492, 0.1675]], "relaxed_in": "r²SCAN", "starting_structure": "a calculated one from the Alexandria database"}, "ground_state": {"method": "r²SCAN", "program": "our DFT code", "energy_above_hull_meV_per_atom": 83, "magnetic_order": "ferrimagnetic"}, "notes_on_the_results": {"notes": ["The remaining notes are on the crystal's structure and ground state.", "DFT often gives a metal weak moments that the real one lacks, so this one's may not be real."]}, "run_times": {"this_property": ["Our DFT code, r²SCAN single point with Bader charges (12 atoms, 768 k-points, spin-polarised): 2.8 min on 16 vCPUs (Intel Xeon)."]}}